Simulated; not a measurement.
{"step": "N• + H₂ → N–H + H", "site": "a dangling bond on N, backed by three Ga", "place": "0.9 Å into the Al₀.₂₅Ga₀.₇₅N from interface 2, the N face, (000-1), of Al₀.₂₅Ga₀.₇₅N under SiO₂", "stack": "SiO₂ on the polar faces of Al₀.₂₅Ga₀.₇₅N", "series": ["the step X• + H₂ → X–H + H (X is the site's own atom), at the dangling bonds in a stack of SiO₂ on the polar faces of Al₀.₂₅Ga₀.₇₅N"], "model": "The clean cell has 266 atoms and is 11.5 × 11.5 Å in the plane. It repeats 12 Å of Al₀.₂₅Ga₀.₇₅N and 13 Å of amorphous SiO₂, with no vacuum. In the plane the Al₀.₂₅Ga₀.₇₅N has r²SCAN's lattice constant of GaN (a = 3.184 Å). About a quarter of each plane's cations are Al, at random, but its band edges are an ordered alloy's. The film is one small, fully bonded network of about 2.3 g/cm³, which stands in for the glass. Interface 1 has nine Ga–O and three Al–O bonds to the film. Interface 2 has seven N–Si and four N–Ga bonds to the film, with four Ga atoms in the film beside it. Both faces' bonding was chosen by counting electrons, to fill every bond and to offset the crystal's polarisation. The cell has one threefold Al atom and three threefold O atoms. The cell began with the bonds of a model of SiO₂ on the polar faces of GaN. That is one of 48 networks that were annealed by switching bonds under a model of springs, with six H atoms on chosen sorts of site. The learned potential PET-MAD relaxed the lowest, and r²SCAN chose among eight for a low energy, a clean gap, a small field in the channel and a usual density. The cell was aged until 47 anneals and pushes with PET-MAD proposed nothing that r²SCAN put 0.01 eV lower. r²SCAN then relaxed its atoms and its period. A real interface has many local structures, and this is only one.", "method": "Plane-wave PAW DFT in our DFT code, with waves that fade out about a cutoff of 510 eV and end at 561, the one k-point (¼, ¼, ¼) and 0.01 eV of Gaussian smearing. A model of springs sketched routes for this step, with its possible partners and the sides from which they meet. A learned potential followed those, and proposed 2 routes. The meta-GGA r²SCAN took a single point at each one's top, and relaxed the ends of each, with all atoms free in a fixed lattice. It ran a climbing-image nudged elastic band of five inner images on 2 of them, and the one with about the lowest top is given, with a preference for the named bonds and for low ends. The screened hybrid HSE06 then relaxed that route's ends and band again. The values in the double range-separated hybrid HISS and the long-range corrected hybrid LC-ωPBE are single points on HSE06's structures. The values in r²SCAN+rVV10 and the GGA RPBE are single points on r²SCAN's structures. The periodic images of each stage's fitted dipole are removed by this study's own model of layered dielectrics. Every functional's start, top and end were solved with a search for lower electronic states. This is one step at one site of one model, and another mechanism can be lower. The energies have no vibrations, tunnelling or temperature.", "known_errors": "Against 10 measured activation energies of H₂'s reaction with dangling bonds and of the H's loss, with zero-point terms, HSE06 was 0.35 eV off on average (16% of their size). That missed our marks, but beat predicting no change between like cases. The others' mean misses were: HISS 0.36 eV (17%), r²SCAN 0.39 eV (18%). At the Si and Ge of a channel, its barriers counted from H₂ in the gas were on average 0.33 eV too low (21%), and its energies to free an H atom 0.48 eV too high (18%). Some of the measured barriers count from H₂ dissolved in the oxide, which could move that first error by 0.1 eV (6%) either way. Those are all in Si, SiGe, SiC or SiO₂, and no other material's, passivant's or step's energy was checked. In 162 cases drawn at random, a wider search from another seed found a top over 0.1 eV lower in r²SCAN for 11, by up to 1.05 eV (65% of its barrier). In 124 cases, VASP's r²SCAN barrier on the same structures differed by 0.01 eV on average (0.9%). A site alone was relaxed once from the clean stack's structure, with no search for lower forms. ", "notes": ["In HSE06 and r²SCAN the top still has the start's bonds unstretched. They change between other images, where a top of their own wasn't climbed, and could be higher."], "conventions": "The reaction energy is the end's less the start's. Each is this route's own local minimum, with the reactants or the products side by side, and their lowest form can lie well under it. Atoms keep their numbers in the clean stack, but for added ones and the site's own H, which follow those, and z runs across the layers. Each near atom is given in one periodic image, so a bond may cross the cell's edge. An IAO charge is an atom's charge in our DFT code's intrinsic atomic orbitals.", "bonds_in_HSE06": {"broken": ["H267–H268"], "formed": ["N7–H267"]}, "barrier_eV": {"HSE06": 1.09, "HISS": 1.06, "LC-ωPBE": 1.12, "r²SCAN": 1.12, "r²SCAN+rVV10": 1.12, "RPBE": 1.34}, "reverse_barrier_eV": {"HSE06": 1.51, "HISS": 1.5, "LC-ωPBE": 1.64, "r²SCAN": 1.43, "r²SCAN+rVV10": 1.46, "RPBE": 1.5}, "reaction_energy_eV": {"HSE06": -0.42, "HISS": -0.44, "LC-ωPBE": -0.52, "r²SCAN": -0.31, "r²SCAN+rVV10": -0.34, "RPBE": -0.16}, "eV over the neutral dangling bond alone and H₂ in the gas": {"start": {"HSE06": 0.02, "HISS": -0.01, "LC-ωPBE": 0.03, "r²SCAN": -0.04, "r²SCAN+rVV10": -0.13, "RPBE": 0.18}, "top": {"HSE06": 1.11, "HISS": 1.05, "LC-ωPBE": 1.15, "r²SCAN": 1.08, "r²SCAN+rVV10": 0.99, "RPBE": 1.52}, "end": {"HSE06": -0.4, "HISS": -0.45, "LC-ωPBE": -0.49, "r²SCAN": -0.35, "r²SCAN+rVV10": -0.47, "RPBE": 0.02}}, "eV over the neutral passivated site alone and a free H atom": {"start": {"HSE06": 0.45, "HISS": 0.46, "LC-ωPBE": 0.56, "r²SCAN": 0.2, "r²SCAN+rVV10": 0.15, "RPBE": 0.28}, "top": {"HSE06": 1.54, "HISS": 1.52, "LC-ωPBE": 1.68, "r²SCAN": 1.31, "r²SCAN+rVV10": 1.26, "RPBE": 1.62}, "end": {"HSE06": 0.03, "HISS": 0.02, "LC-ωPBE": 0.04, "r²SCAN": -0.12, "r²SCAN+rVV10": -0.19, "RPBE": 0.12}}, "reaction_energy_between_the_separated_parts_eV": {"HSE06": -0.43, "HISS": -0.47, "LC-ωPBE": -0.53, "r²SCAN": -0.23, "r²SCAN+rVV10": -0.28, "RPBE": -0.1}, "agreement_of_the_functionals": {"spread_of_the_barrier": "0.28 eV, or 26% of HSE06's barrier", "all_give_the_reaction_energy_one_sign": true}, "paths": {"HSE06": {"distance_along_it_angstrom": [0.0, 1.32, 3.71, 5.04, 7.43, 9.16, 11.83], "uncorrected_energy_eV": [0.0, 0.02, 0.08, 0.17, 1.09, -0.24, -0.42], "lengths_angstrom": {"N7–H267": [5.95, 5.69, 4.63, 4.01, 2.41, 1.02, 1.02], "H267–H268": [0.75, 0.74, 0.74, 0.74, 0.74, 2.58, 4.45]}}, "r²SCAN": {"distance_along_it_angstrom": [0.0, 1.74, 2.94, 5.19, 7.36, 9.69, 11.38], "uncorrected_energy_eV": [0.0, 0.05, 0.06, 0.22, 1.12, -0.25, -0.31], "lengths_angstrom": {"N7–H267": [5.95, 5.45, 4.86, 3.86, 2.41, 1.03, 1.03], "H267–H268": [0.75, 0.74, 0.74, 0.74, 0.74, 3.36, 4.26]}}}, "hydrogen's_vibrations_in_r²SCAN": {"moving_atoms_with_all_others_held": ["H267", "H268"], "harmonic_modes_per_cm": {"start": [103, 144, 372, 372, 445, 4367], "top": ["422i", 331, 543, 719, 855, 4314], "end": [179, 256, 378, 981, 1055, 3232], "H₂ in the gas": [4437]}, "zero_point_energy_to_add_eV": {"barrier": {"H": 0.059, "D": 0.042}, "top_over_H₂_in_the_gas": {"H": 0.14, "D": 0.1}, "reverse_barrier": {"H": 0.042, "D": 0.03}, "reaction_energy": {"H": 0.017, "D": 0.012}}}, "rates": {"about": "Estimates as (kT/h) exp(−barrier/kT), with any zero-point term above, and with no entropy or tunnelling. They are for atoms that already lie as at that end, so the supply of a reactant isn't in them. A barrier under 0.15 eV has none, nor has a path with no top between its ends, or an end that is held or that lies over a dip. The isotope ratio is from the harmonic partition functions of the modes above. An error of 0.1 eV is a factor of 18 at 125 °C, and of 6 at 400 °C.", "forward at 125 °C": {"log10_per_second": {"HSE06": -1.6, "HISS": -1.2, "LC-ωPBE": -2.0, "r²SCAN": -2.0, "r²SCAN+rVV10": -2.0, "RPBE": -4.8}, "spread_in_decades": 3.6, "rate_over_that_with_D_for_every_moving_H": 1.1}, "forward at 400 °C": {"log10_per_second": {"HSE06": 4.5, "HISS": 4.8, "LC-ωPBE": 4.3, "r²SCAN": 4.3, "r²SCAN+rVV10": 4.3, "RPBE": 2.7}, "spread_in_decades": 2.1, "rate_over_that_with_D_for_every_moving_H": 1.3}, "reverse at 125 °C": {"log10_per_second": {"HSE06": -6.7, "HISS": -6.6, "LC-ωPBE": -8.4, "r²SCAN": -5.7, "r²SCAN+rVV10": -6.1, "RPBE": -6.6}, "spread_in_decades": 2.7, "rate_over_that_with_D_for_every_moving_H": 0.9}, "reverse at 400 °C": {"log10_per_second": {"HSE06": 1.5, "HISS": 1.6, "LC-ωPBE": 0.6, "r²SCAN": 2.1, "r²SCAN+rVV10": 1.9, "RPBE": 1.6}, "spread_in_decades": 1.5, "rate_over_that_with_D_for_every_moving_H": 1.1}}, "electrons_in_HSE06": {"gap of Al₀.₂₅Ga₀.₇₅N, eV": 3.72, "start": {"iao_charges": {"H267": 0.0, "H268": 0.01, "N7": -0.56}, "hirshfeld_spins": {"N7": 0.76}, "localised orbitals over the valence edge of Al₀.₂₅Ga₀.₇₅N": [{"eV": 2.52, "spin": "down", "filling": 0.0, "largest_shares": {"N7": 0.69}}]}, "top": {"iao_charges": {"H267": 0.0, "H268": 0.03, "N7": -0.58}, "hirshfeld_spins": {"N7": 0.74}, "localised orbitals over the valence edge of Al₀.₂₅Ga₀.₇₅N": [{"eV": 2.49, "spin": "down", "filling": 0.0, "largest_shares": {"N7": 0.66}}]}, "end": {"iao_charges": {"H267": 0.33, "H268": 0.06, "N7": -0.82}, "hirshfeld_spins": {"H268": 0.79}, "localised orbitals over the valence edge of Al₀.₂₅Ga₀.₇₅N": [{"eV": -0.39, "spin": "up", "filling": 1.0, "largest_shares": {"H268": 0.23, "O172": 0.05, "O171": 0.05}}, {"eV": 5.41, "spin": "down", "filling": 0.0, "largest_shares": {"H268": 0.35, "Ga169": 0.06}}]}}, "ends_in_HSE06": {"start": [{"atom": "H267", "bonds_angstrom": {"H268": 0.747}}, {"atom": "H268", "bonds_angstrom": {"H267": 0.747}}, {"atom": "N7", "bonds_angstrom": {"Ga19": 1.911, "Ga25": 1.916, "Ga20": 1.917}, "bond_angles_degrees": [116.5, 116.7, 117.4]}], "end": [{"atom": "H267", "bonds_angstrom": {"N7": 1.025}}, {"atom": "H268", "bonds_angstrom": {}}, {"atom": "N7", "bonds_angstrom": {"H267": 1.025, "Ga25": 1.929, "Ga19": 1.93, "Ga20": 1.932}, "bond_angles_degrees": [102.3, 108.5, 108.6, 112.0, 112.2, 112.7]}]}, "near_atoms_in_HSE06_angstrom": {"start": {"H268": [-2.38, 2.13, -2.32], "H267": [-1.72, 1.92, -2.59], "O168": [1.59, 0.19, 0.1], "O172": [0.15, 2.36, 0.12], "O159": [-0.43, -2.29, 0.38], "O171": [-2.23, 0.2, 0.13], "Ga169": [-1.61, 1.95, 0.45], "N7": [-0.54, -0.46, 2.73], "Ga25": [1.28, 0.04, 3.06], "N10": [1.64, 1.8, 2.34], "Ga157": [-2.17, -2.82, 0.26], "Ga20": [-1.88, 0.83, 3.17], "N8": [-1.52, 2.53, 2.4], "H176": [-3.53, 0.37, 1.6], "Ga19": [-0.97, -2.3, 2.98], "O170": [-3.27, 2.47, -0.02], "N4": [-3.64, 0.33, 2.61], "O244": [-4.32, 0.14, -1.76], "O256": [0.0, 2.43, -4.23], "N40": [1.22, 0.05, 5.01], "N35": [-1.86, 0.86, 5.08], "N34": [-0.99, -2.28, 4.95], "Ga52": [-0.55, -0.49, 5.61], "Si177": [-0.18, 4.04, -4.36], "O248": [-5.23, 1.69, -3.47]}, "top, those over 0.1 Å from the start": {"H268": [0.0, 0.0, 0.0], "H267": [-0.63, -0.21, 0.32], "O168": [1.85, 0.3, -0.03], "O171": [-2.5, 0.35, 0.16], "O170": [-3.17, 2.7, -0.14], "O244": [-4.48, 0.1, -1.75]}, "end, those over 0.1 Å from the start": {"H268": [-1.56, 1.93, -2.1], "H267": [-0.57, -0.48, 1.51], "N7": [-0.54, -0.45, 2.53]}}, "other_routes_in_r²SCAN": ["Its top lies 0.24 eV under the given one's, and in it O172–Si192 also forms."], "run_times": ["r²SCAN relaxation in our DFT code (266 atoms): 43 s on 16 vCPUs (AMD EPYC).", "r²SCAN single point with a search for lower states in our DFT code, 5 runs (265 to 267 atoms): 146 to 415 s each on 16 vCPUs (AMD EPYC, Intel Xeon).", "sketches of the reaction's routes from a model of springs: 3 s on 2 vCPUs (AMD EPYC).", "searches for saddles and their ends with a learned potential, and not DFT (267 atoms): 71 s on one shared H100.", "r²SCAN single point in our DFT code, 2 runs (267 atoms): 127 s each on 16 vCPUs (Intel Xeon).", "r²SCAN relaxation of a reaction's end in our DFT code, 5 runs (265 to 267 atoms): 203 to 544 s each on 16 vCPUs (AMD EPYC, Intel Xeon).", "r²SCAN elastic band in our DFT code, 2 runs (267 atoms): 1,518 to 3,437 s each on 32 vCPUs (AMD EPYC, Intel Xeon).", "HSE06 relaxation in our DFT code (266 atoms): 25 s on one H100.", "HSE06 single point with a search for lower states in our DFT code (266 atoms): 35 s on one H200.", "HSE06 relaxation of a reaction's end in our DFT code (267 atoms): 559 s on 32 vCPUs (AMD EPYC).", "HSE06 relaxation of a reaction's end in our DFT code, 2 runs (265 to 267 atoms): 29 s each on one H100.", "HSE06 elastic band in our DFT code (267 atoms): 320 s on one H100.", "HSE06 single point with a search for lower states in our DFT code, 4 runs (265 to 267 atoms): 39 to 44 s each on one H100.", "HISS single point with a search for lower states in our DFT code, 5 runs (265 to 267 atoms): 55 to 73 s each on one H100.", "RPBE single point with a search for lower states in our DFT code, 5 runs (265 to 267 atoms): 142 to 355 s each on 16 vCPUs (AMD EPYC, Intel Xeon).", "r²SCAN+rVV10 single point with a search for lower states in our DFT code, 5 runs (265 to 267 atoms): 160 to 257 s each on 16 vCPUs (AMD EPYC, Intel Xeon).", "LC-ωPBE single point with a search for lower states in our DFT code, 4 runs (265 to 267 atoms): 72 to 86 s each on one H100.", "LC-ωPBE single point with a search for lower states in our DFT code (266 atoms): 67 s on one H200.", "r²SCAN displacements of hydrogen in our DFT code, 3 runs (267 atoms): 544 to 674 s each on 16 vCPUs (AMD EPYC)."]}